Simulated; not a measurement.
{"formula": "C16H15CdClN2O2S", "space_group": "P-1", "property": "surface energy and band edges", "of": {"face": "(0 1 0)", "termination": "H, with H (out of CH) at 0.82 Å, C (out of CH) at 0.96 Å, H at 1.07 Å, 3 H at 1.23 Å, H at 1.57 Å and 3 C at 1.98 Å beneath it as cut"}, "method": {"name": "r²SCAN+rVV10 on a slab, with HSE06 for the band edges that are marked so", "program": "dft", "known_error": "In our tests on ten faces, ionisation energies were on average 0.4 eV off in HSE06 and 0.8 in r²SCAN, and up to 1.1 and 1.7 too low (MgO), and seven faces' affinities 0.3 and 0.4 eV off on average, and up to 0.9 and 1.2; the surface energy is untested."}, "notes": ["Layers, chains or molecules can stay where they began, with forces under the limit, so the outer atoms' moves are unsure.", "The cut isn't flat, but goes round some atoms.", "The cut breaks no bond between nearest neighbours.", "The slab is bare and stoichiometric. A learned potential (PET-OMat) chose its cut, and r²SCAN+rVV10 relaxed it from the crystal's own positions, with its middle held. A reconstruction may have been missed.", "The remaining notes are on the crystal's structure and ground state.", "The gap in r²SCAN+rVV10 is typically 20 to 30% too narrow, by our tests."], "values": {"surface_energy_J_per_m2": 0.09, "ionisation_energy_eV": 4.95, "electron_affinity_eV": 3.02, "ionisation_energy_hse06_eV": 5.34, "electron_affinity_hse06_eV": 2.74, "gap_at_face_eV": 1.93, "tensile_surface_stress_averaged_over_directions_N_per_m": 0.0, "outer_atoms_move_out_from_slab_middle_A": {"H": -0.08}}, "structure": {"cell": {"a": 9.041, "b": 9.139, "c": 10.596, "alpha": 72.44, "beta": 78.63, "gamma": 83.79}, "sites": [["N", "2i", 0.143, 0.1251, 0.4588], ["N", "2i", 0.2141, 0.0309, 0.0307], ["H", "2i", 0.0141, 0.7173, 0.3321], ["H", "2i", 0.0375, 0.2197, 0.1371], ["H", "2i", 0.1351, 0.5784, -0.0282], ["H", "2i", 0.1786, 0.3979, 0.2128], ["H", "2i", 0.1634, 0.0827, 0.774], ["H", "2i", 0.1736, 0.4927, 0.3365], ["H", "2i", 0.2176, 0.0239, 0.1292], ["H", "2i", 0.3108, 0.5358, 0.188], ["H", "2i", 0.2666, 0.3158, 0.5892], ["H", "2i", 0.3154, 0.9308, 0.8824], ["H", "2i", 0.3795, 0.4787, 0.5145], ["H", "2i", 0.3177, 0.4581, 0.7321], ["H", "2i", 0.3297, 0.4591, 0.9625], ["H", "2i", 0.3964, 0.3284, 0.4361], ["H", "2i", 0.4999, 0.2725, 0.0953], ["Cd", "2i", 0.3243, 0.9387, 0.4573], ["C", "2i", -0.0018, 0.27, 0.7706], ["C", "2i", 0.027, 0.1921, 0.4416], ["C", "2i", 0.0269, 0.2343, 0.0336], ["C", "2i", 0.0714, 0.6524, 0.0284], ["C", "2i", 0.0871, 0.6312, 0.1615], ["C", "2i", 0.0983, 0.1563, 0.8306], ["C", "2i", 0.1138, 0.1395, 0.9627], ["C", "2i", 0.1929, 0.5079, 0.2285], ["C", "2i", 0.3097, 0.9323, 0.9852], ["C", "2i", 0.3761, 0.3551, 0.5315], ["C", "2i", 0.3965, 0.3784, 0.7872], ["C", "2i", 0.4014, 0.3777, 0.9194], ["C", "2i", 0.4064, 0.829, 0.0644], ["C", "2i", 0.4053, 0.8278, 0.2001], ["C", "2i", 0.4901, 0.2786, 0.7287], ["C", "2i", 0.4965, 0.2752, 0.993], ["O", "2i", 0.3142, 0.9189, 0.2552], ["O", "2i", 0.4949, 0.2731, 0.6006], ["S", "2i", 0.1311, 0.7088, 0.5833], ["Cl", "2i", 0.44, 0.8855, 0.6659]], "relaxed_in": "r²SCAN+rVV10", "starting_structure": "a measured one from the Crystallography Open Database", "slab": {"atoms": 228, "thickness_A": 26.1, "surface_cell": {"a": 9.04, "b": 10.6, "gamma": 101.4}}}, "ground_state": {"method": "r²SCAN+rVV10", "program": "dft", "energy_above_hull_meV_per_atom": 221, "magnetic_order": "none"}, "notes_on_the_results": {"notes": ["The remaining notes are on the crystal's structure and ground state.", "Its volume ends 6% smaller and its cell's b ends 6% shorter than in the measured structure from which it began. The calculation leaves out thermal and zero-point expansion."]}, "run_times": {"this_property": ["The learned potential PET-OMat, first guess at the structure, which DFT may not use (76 atoms): 61 s on 4 vCPUs (AMD EPYC).", "The learned potential PET-OMat, screening and relaxations of candidate slabs, 6 runs: from 9 s (at most 128 atoms) to 35 min (at most 200 atoms, 11 faces) on 16 vCPUs (AMD EPYC), summing to 61 min.", "r²SCAN+rVV10 relaxation in a fixed cell, 6 runs (4 k-points, cell with vacuum): from 82 s (152 atoms, 9 steps) to 3.7 min (228 atoms, 13 steps) on 16 vCPUs (AMD EPYC), summing to 14 min.", "r²SCAN+rVV10 single point, 11 runs: from 16 s (76 atoms, 18 k-points) to 77 s (228 atoms, 6 k-points, cell with vacuum) on 16 vCPUs, summing to 7.4 min.", "r²SCAN+rVV10 single point with band energies, 5 runs: from 12 s (76 atoms, 12 k-points, bands at 1 k-point) to 2.4 min (228 atoms, 6 k-points, bands at 14 k-points, cell with vacuum) on 16 vCPUs (AMD EPYC), summing to 6.4 min.", "HSE06 single point with band energies (76 atoms, 12 k-points, bands at 3 k-points): 31 s on 32 vCPUs (AMD EPYC).", "HSE06 single point, 2 runs (152 atoms, cell with vacuum): 1.7 min (2 k-points) and 2.5 min (4 k-points) on 16 vCPUs (AMD EPYC).", "Together these used 25 vCPU-hours.", "These runs were for 3 cuts of its faces together."]}}